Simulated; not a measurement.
{"material": "amorphous Si₁O₁.₇₁N₀.₁₉ on Ge", "family": "amorphous insulators on silicon, germanium and other cubic channels", "design": {"channel": "Ge", "host": "Si", "guest": null, "share": 0.4, "nitrogen": 0.1}, "what": "one periodic stack of amorphous Si₁O₁.₇₁N₀.₁₉ and Ge(001), with two interfaces", "formula": "Ge88N12O98Si50", "method": "A stack is periodic, with two abrupt interfaces on Ge(001), and has no native oxide, interlayer, hydrogen or fixed charge. The insulator has just enough extra anions to take the electrons of the faces' cut bonds. The insulator was melted and quenched between the faces by the learned potential PET-MAD, with every mass set to 25 u, under restraints that keep the channel whole, its back bonds free of anions, the anions apart and the film unpolarised. Then r²SCAN relaxed it for up to about eight steps at one k-point, with the channel's inner planes held, and lined up the two sides by the potentials at their atoms. The insulator's edges are medians over 6 cells of the glass alone, which PET-MAD quenched and r²SCAN relaxed. They are from PBE0 with 1/ε∞ of exact exchange, in one snapshot of PET-MAD's zero-point and 300 K vibrations. The channel's edges are HSE06's at r²SCAN's lattice, with the valence edge raised as spin–orbit coupling raises r²SCAN's. The code is our DFT code, but for the channel's lattice and spin–orbit shift and the glass's ε∞, which are VASP's.", "check_against_measurements": {"summary": "This method failed its check, against internal photoemission from one group on 12 channels and photoemission from seven groups on silicon. Between channels, a change in the insulator's conduction edge over the channel's valence edge was 0.68 eV off (root mean square), where 0.5 was allowed and predicting no change gives 0.70. A change of insulator was 0.69 eV off for electrons, against 0.64, and 0.87 for holes, against 0.92. Without silica, both were about twice as far off as predicting no change. Against internal photoemission, the conduction edges of insulators other than silica lay 0.5 eV too low on silicon, on average, and 0.5 eV too high on germanium. Barriers for holes were 0.7 eV too high on average, and Al₂O₃'s and HfO₂'s on silicon 0.9 to 2.3 eV too high. Nine of the alloy channels weren't compared, SiGe among them. The channel's gap, which the barrier for electrons subtracts, is unchecked, as are the density, the permittivity and the bonds.", "properties": {}}, "caveats": ["The potential feels no long-range field, and it sets where the ions near the interface end up, and so the interface's dipole. Melting eight pairs again in r²SCAN moved their mean barriers by up to 0.7 eV, and the standard errors leave that out.", "A stack has a gap if r²SCAN gives it over 0.3 eV at its one k-point. The others are averaged in, and the mean is unsound if they are the majority.", "By our own rule, a cell is partly crystallised if its cations' strongest Bragg peak is over half a perfect crystal's. Glassy ones have 0.15 to 0.4 of it, and some lie between.", "The hybrid's gaps of these glasses can miss those of real films by about 2 eV either way. Silica's is 9.9 eV against a measured 8.9 (Afanas'ev and Stesmans, 2000)."], "this_stack": {"electron_barrier_ev": null, "hole_barrier_ev": null, "r2scan_gap_at_one_k_point_ev": 0.12}, "mean_of_all_stacks": {"electron_barrier_ev": null, "hole_barrier_ev": null, "percent_with_a_gap": 40.0}, "partly_crystallised": false, "strongest_bragg_peak_of_the_cations": 0.205, "mean_atom_of_the_channel_faces": {"bonds_to_insulator_anions": 1.875, "bonds_to_insulator_cations": 0.0, "bonds_along_the_face": 0.0, "share_with_under_four_bonds": 0.125}, "largest_force_left_ev_angstrom": 0.106, "quench_ps": 13.8, "structure_from_learned_potential": {"lattice_angstrom": [[11.361, 0.0, 0.0], [0.0, 11.361, 0.0], [0.0, 0.0, 33.481]], "sites_fractional": [["Ge", 0.028, 0.0429, 0.4284], ["Ge", 0.2433, 0.2258, 0.4244], ["Ge", 0.9597, 0.4314, 0.4351], ["Ge", 0.2571, 0.7768, 0.4251], ["Ge", 0.5015, 0.9548, 0.4198], ["Ge", 0.731, 0.2536, 0.4224], ["Ge", 0.5299, 0.5286, 0.4196], ["Ge", 0.7405, 0.7429, 0.441], ["Ge", 0.1201, 0.3657, 0.3854], ["Ge", 0.3846, 0.1134, 0.3834], ["Ge", 0.1174, 0.8862, 0.3832], ["Ge", 0.3673, 0.6261, 0.3841], ["Ge", 0.6197, 0.3784, 0.3767], ["Ge", 0.8699, 0.1249, 0.3844], ["Ge", 0.6461, 0.8486, 0.3797], ["Ge", 0.8732, 0.6202, 0.3922], ["Ge", 0.9964, 0.2469, 0.3402], ["Ge", 0.2513, 0.9998, 0.3399], ["Ge", 0.9944, 0.7458, 0.3438], ["Ge", 0.2439, 0.4965, 0.342], ["Ge", 0.4942, 0.2474, 0.3391], ["Ge", 0.7498, 0.9973, 0.3403], ["Ge", 0.4963, 0.7461, 0.3394], ["Ge", 0.7582, 0.5035, 0.3407], ["Ge", 0.125, 0.125, 0.2969], ["Ge", 0.375, 0.375, 0.2969], ["Ge", 0.125, 0.625, 0.2969], ["Ge", 0.375, 0.875, 0.2969], ["Ge", 0.625, 0.125, 0.2969], ["Ge", 0.875, 0.375, 0.2969], ["Ge", 0.625, 0.625, 0.2969], ["Ge", 0.875, 0.875, 0.2969], ["Ge", 0.0, 0.0, 0.2545], ["Ge", 0.25, 0.25, 0.2545], ["Ge", 0.0, 0.5, 0.2545], ["Ge", 0.25, 0.75, 0.2545], ["Ge", 0.5, 0.0, 0.2545], ["Ge", 0.75, 0.25, 0.2545], ["Ge", 0.5, 0.5, 0.2545], ["Ge", 0.75, 0.75, 0.2545], ["Ge", 0.125, 0.375, 0.2121], ["Ge", 0.375, 0.125, 0.2121], ["Ge", 0.125, 0.875, 0.2121], ["Ge", 0.375, 0.625, 0.2121], ["Ge", 0.625, 0.375, 0.2121], ["Ge", 0.875, 0.125, 0.2121], ["Ge", 0.625, 0.875, 0.2121], ["Ge", 0.875, 0.625, 0.2121], ["Ge", 0.0, 0.25, 0.1697], ["Ge", 0.25, 0.0, 0.1697], ["Ge", 0.0, 0.75, 0.1697], ["Ge", 0.25, 0.5, 0.1697], ["Ge", 0.5, 0.25, 0.1697], ["Ge", 0.75, 0.0, 0.1697], ["Ge", 0.5, 0.75, 0.1697], ["Ge", 0.75, 0.5, 0.1697], ["Ge", 0.125, 0.125, 0.1272], ["Ge", 0.375, 0.375, 0.1272], ["Ge", 0.125, 0.625, 0.1272], ["Ge", 0.375, 0.875, 0.1272], ["Ge", 0.625, 0.125, 0.1272], ["Ge", 0.875, 0.375, 0.1272], ["Ge", 0.625, 0.625, 0.1272], ["Ge", 0.875, 0.875, 0.1272], ["Ge", 0.0073, 0.9962, 0.0865], ["Ge", 0.2489, 0.2584, 0.0862], ["Ge", 0.0015, 0.4982, 0.0859], ["Ge", 0.2558, 0.748, 0.0836], ["Ge", 0.5018, 0.0004, 0.0839], ["Ge", 0.7519, 0.2501, 0.0838], ["Ge", 0.5001, 0.5008, 0.0819], ["Ge", 0.7417, 0.7576, 0.0862], ["Ge", 0.1398, 0.3946, 0.0428], ["Ge", 0.3852, 0.1431, 0.0465], ["Ge", 0.1304, 0.8728, 0.0433], ["Ge", 0.3826, 0.6357, 0.0377], ["Ge", 0.6221, 0.3644, 0.0388], ["Ge", 0.895, 0.1333, 0.0462], ["Ge", 0.6271, 0.8813, 0.0395], ["Ge", 0.8724, 0.6278, 0.0497], ["Ge", 0.0362, 0.2509, 0.0031], ["Ge", 0.2469, 0.0281, 0.0106], ["Ge", 0.9854, 0.7543, 0.0065], ["Ge", 0.2691, 0.5033, 0.9941], ["Ge", 0.4707, 0.2719, 0.9942], ["Ge", 0.7905, 0.9886, 0.0085], ["Ge", 0.5278, 0.7392, 0.994], ["Ge", 0.7337, 0.5214, 0.0093], ["O", 0.4558, 0.3311, 0.6434], ["O", 0.4631, 0.2998, 0.8003], ["O", 0.6369, 0.4272, 0.7695], ["Si", 0.6983, 0.0471, 0.6281], ["O", 0.5716, 0.8292, 0.5411], ["Si", 0.9026, 0.4003, 0.6302], ["O", 0.0161, 0.8936, 0.8534], ["O", 0.3394, 0.2777, 0.4621], ["O", 0.8938, 0.9456, 0.9219], ["Si", 0.639, 0.8985, 0.8403], ["Si", 0.76, 0.6158, 0.667], ["O", 0.8058, 0.5619, 0.7852], ["O", 0.3569, 0.3759, 0.9909], ["Si", 0.4689, 0.0668, 0.73], ["O", 0.1649, 0.6209, 0.6164], ["Si", 0.7404, 0.0425, 0.7184], ["O", 0.2078, 0.1071, 0.8997], ["N", 0.125, 0.1555, 0.4559], ["O", 0.7232, 0.2249, 0.5357], ["O", 0.7771, 0.7647, 0.5738], ["O", 0.3692, 0.9128, 0.5194], ["O", 0.7663, 0.0821, 0.9671], ["O", 0.7198, 0.5728, 0.7111], ["O", 0.0335, 0.5714, 0.7599], ["O", 0.0039, 0.7146, 0.5689], ["O", 0.5174, 0.5023, 0.8331], ["O", 0.0132, 0.3618, 0.4809], ["O", 0.1073, 0.3014, 0.8879], ["O", 0.2269, 0.753, 0.5539], ["Si", 0.476, 0.299, 0.9017], ["Si", 0.2832, 0.0314, 0.8663], ["O", 0.7915, 0.9578, 0.7529], ["O", 0.0105, 0.5087, 0.8995], ["Si", 0.5105, 0.9315, 0.5141], ["N", 0.8468, 0.3842, 0.732], ["Si", 0.3893, 0.6199, 0.7381], ["Si", 0.5358, 0.235, 0.667], ["O", 0.9642, 0.9689, 0.4702], ["O", 0.4357, 0.7343, 0.764], ["O", 0.3886, 0.1068, 0.8476], ["O", 0.5279, 0.838, 0.8653], ["N", 0.4543, 0.6812, 0.6948], ["Si", 0.6704, 0.1489, 0.8537], ["O", 0.8445, 0.5223, 0.6433], ["O", 0.9234, 0.8819, 0.6204], ["Si", 0.7927, 0.2883, 0.7012], ["O", 0.149, 0.1345, 0.9797], ["O", 0.1288, 0.9376, 0.9414], ["O", 0.337, 0.9687, 0.9721], ["N", 0.8883, 0.767, 0.7653], ["O", 0.342, 0.3287, 0.8855], ["O", 0.7556, 0.8686, 0.8666], ["Si", 0.2426, 0.8466, 0.5171], ["O", 0.6099, 0.075, 0.7337], ["Si", 0.5026, 0.7976, 0.7258], ["Si", 0.1167, 0.6299, 0.7264], ["O", 0.0106, 0.3464, 0.9617], ["Si", 0.2304, 0.4137, 0.5454], ["Si", 0.7448, 0.8263, 0.7636], ["O", 0.9949, 0.1421, 0.5226], ["O", 0.7526, 0.7807, 0.9392], ["O", 0.6474, 0.2946, 0.6893], ["N", 0.617, 0.6362, 0.8962], ["Si", 0.7028, 0.6479, 0.937], ["O", 0.446, 0.9282, 0.7187], ["O", 0.657, 0.9516, 0.5964], ["O", 0.1442, 0.5288, 0.5471], ["O", 0.8198, 0.1568, 0.7171], ["Si", 0.2213, 0.3325, 0.8592], ["O", 0.6552, 0.1798, 0.463], ["Si", 0.4205, 0.3638, 0.4884], ["Si", 0.1038, 0.9106, 0.8143], ["O", 0.8266, 0.7412, 0.6711], ["O", 0.361, 0.8913, 0.4275], ["O", 0.0193, 0.655, 0.9663], ["O", 0.8034, 0.1225, 0.6033], ["O", 0.1433, 0.9504, 0.5221], ["O", 0.8669, 0.3229, 0.8984], ["Si", 0.0338, 0.4926, 0.8511], ["O", 0.9234, 0.9269, 0.5454], ["O", 0.1556, 0.6875, 0.8863], ["Si", 0.8054, 0.2275, 0.573], ["O", 0.4277, 0.4982, 0.7591], ["O", 0.9559, 0.9139, 0.6988], ["O", 0.729, 0.4611, 0.8611], ["Si", 0.2606, 0.6541, 0.9163], ["N", 0.641, 0.6225, 0.6365], ["Si", 0.1328, 0.5141, 0.6469], ["Si", 0.8634, 0.8771, 0.6643], ["O", 0.565, 0.2324, 0.8726], ["N", 0.5833, 0.7401, 0.6211], ["O", 0.5026, 0.4496, 0.4635], ["Si", 0.3569, 0.4233, 0.6289], ["Si", 0.8199, 0.3552, 0.8535], ["O", 0.0473, 0.9511, 0.7724], ["Si", 0.1091, 0.0768, 0.9331], ["Si", 0.6451, 0.8156, 0.5825], ["Si", 0.505, 0.7379, 0.8979], ["O", 0.2635, 0.7571, 0.9507], ["O", 0.7585, 0.2464, 0.8317], ["O", 0.2513, 0.6008, 0.7336], ["O", 0.5372, 0.4267, 0.9085], ["Si", 0.8424, 0.0755, 0.9253], ["O", 0.0729, 0.5748, 0.6848], ["O", 0.5562, 0.9239, 0.4687], ["N", 0.6242, 0.0366, 0.8281], ["O", 0.2495, 0.4415, 0.6605], ["O", 0.5024, 0.7914, 0.9443], ["O", 0.898, 0.8803, 0.9974], ["O", 0.5551, 0.064, 0.5269], ["Si", 0.3744, 0.1903, 0.8073], ["O", 0.3837, 0.6628, 0.8924], ["O", 0.8177, 0.3674, 0.4434], ["N", 0.9789, 0.1436, 0.9269], ["O", 0.2218, 0.7682, 0.477], ["O", 0.0423, 0.421, 0.6266], ["O", 0.4424, 0.1619, 0.6946], ["N", 0.6342, 0.6192, 0.982], ["Si", 0.6071, 0.185, 0.5084], ["O", 0.2928, 0.3847, 0.5879], ["Si", 0.2674, 0.8932, 0.9383], ["Si", 0.075, 0.2418, 0.4967], ["O", 0.9409, 0.4015, 0.8321], ["Si", 0.512, 0.4312, 0.7905], ["O", 0.415, 0.5532, 0.6247], ["O", 0.1667, 0.2928, 0.5301], ["O", 0.3172, 0.9164, 0.8936], ["Si", 0.0512, 0.749, 0.8585], ["O", 0.3888, 0.1064, 0.7682], ["O", 0.5083, 0.2842, 0.5159], ["O", 0.2449, 0.5346, 0.9425], ["O", 0.8608, 0.2933, 0.6575], ["O", 0.8193, 0.5609, 0.9402], ["O", 0.5942, 0.1411, 0.6355], ["O", 0.4755, 0.2266, 0.9442], ["O", 0.9903, 0.6222, 0.8309], ["O", 0.2057, 1.0, 0.8275], ["N", 0.9365, 0.7275, 0.8942], ["Si", 0.9929, 0.2911, 0.9165], ["Si", 0.1349, 0.655, 0.5705], ["O", 0.6458, 0.8008, 0.7284], ["O", 0.2464, 0.2536, 0.8193], ["O", 0.6198, 0.6377, 0.4407], ["Si", 0.9938, 0.8553, 0.7409], ["Si", 0.8355, 0.832, 0.9026], ["Si", 0.9267, 0.632, 0.7835], ["Si", 0.5986, 0.504, 0.8728], ["Si", 0.0094, 0.996, 0.5152], ["Si", 0.9498, 0.6135, 0.9256], ["O", 0.3368, 0.4455, 0.5156], ["O", 0.1014, 0.7702, 0.728], ["O", 0.864, 0.3484, 0.5844], ["O", 0.7518, 0.1146, 0.8927], ["Si", 0.4982, 0.6439, 0.6482], ["O", 0.1713, 0.4616, 0.8436], ["O", 0.6661, 0.8095, 0.8026], ["N", 0.7514, 0.9807, 0.6701], ["Si", 0.7533, 0.4811, 0.748], ["Si", 0.9091, 0.8189, 0.5769], ["O", 0.138, 0.7719, 0.8165]]}, "structure_after_r2scan": {"lattice_angstrom": [[11.361, 0.0, 0.0], [0.0, 11.361, 0.0], [0.0, 0.0, 33.481]], "sites_fractional": [["Ge", 0.0306, 0.0395, 0.4253], ["Ge", 0.2392, 0.2302, 0.4174], ["Ge", 0.9622, 0.4346, 0.4316], ["Ge", 0.2587, 0.7773, 0.422], ["Ge", 0.4985, 0.9541, 0.4171], ["Ge", 0.7318, 0.256, 0.4207], ["Ge", 0.5293, 0.5263, 0.4188], ["Ge", 0.7369, 0.7433, 0.4394], ["Ge", 0.1143, 0.3653, 0.3805], ["Ge", 0.3857, 0.1157, 0.3822], ["Ge", 0.1175, 0.8838, 0.381], ["Ge", 0.3667, 0.623, 0.3842], ["Ge", 0.6186, 0.3784, 0.3757], ["Ge", 0.8695, 0.1242, 0.3843], ["Ge", 0.6468, 0.8516, 0.3788], ["Ge", 0.87, 0.6244, 0.3918], ["Ge", 0.9922, 0.2438, 0.3381], ["Ge", 0.2525, 0.9997, 0.3389], ["Ge", 0.9925, 0.7441, 0.3422], ["Ge", 0.2438, 0.4969, 0.3406], ["Ge", 0.4945, 0.2479, 0.3377], ["Ge", 0.7495, 0.9984, 0.3392], ["Ge", 0.4969, 0.7455, 0.3393], ["Ge", 0.7591, 0.5039, 0.3403], ["Ge", 0.125, 0.125, 0.2969], ["Ge", 0.375, 0.375, 0.2969], ["Ge", 0.125, 0.625, 0.2969], ["Ge", 0.375, 0.875, 0.2969], ["Ge", 0.625, 0.125, 0.2969], ["Ge", 0.875, 0.375, 0.2969], ["Ge", 0.625, 0.625, 0.2969], ["Ge", 0.875, 0.875, 0.2969], ["Ge", 0.0, 0.0, 0.2545], ["Ge", 0.25, 0.25, 0.2545], ["Ge", 0.0, 0.5, 0.2545], ["Ge", 0.25, 0.75, 0.2545], ["Ge", 0.5, 0.0, 0.2545], ["Ge", 0.75, 0.25, 0.2545], ["Ge", 0.5, 0.5, 0.2545], ["Ge", 0.75, 0.75, 0.2545], ["Ge", 0.125, 0.375, 0.2121], ["Ge", 0.375, 0.125, 0.2121], ["Ge", 0.125, 0.875, 0.2121], ["Ge", 0.375, 0.625, 0.2121], ["Ge", 0.625, 0.375, 0.2121], ["Ge", 0.875, 0.125, 0.2121], ["Ge", 0.625, 0.875, 0.2121], ["Ge", 0.875, 0.625, 0.2121], ["Ge", 0.0, 0.25, 0.1697], ["Ge", 0.25, 0.0, 0.1697], ["Ge", 0.0, 0.75, 0.1697], ["Ge", 0.25, 0.5, 0.1697], ["Ge", 0.5, 0.25, 0.1697], ["Ge", 0.75, 0.0, 0.1697], ["Ge", 0.5, 0.75, 0.1697], ["Ge", 0.75, 0.5, 0.1697], ["Ge", 0.125, 0.125, 0.1272], ["Ge", 0.375, 0.375, 0.1272], ["Ge", 0.125, 0.625, 0.1272], ["Ge", 0.375, 0.875, 0.1272], ["Ge", 0.625, 0.125, 0.1272], ["Ge", 0.875, 0.375, 0.1272], ["Ge", 0.625, 0.625, 0.1272], ["Ge", 0.875, 0.875, 0.1272], ["Ge", 0.0053, 0.9968, 0.0862], ["Ge", 0.2493, 0.2579, 0.0857], ["Ge", 0.0013, 0.4974, 0.0853], ["Ge", 0.2541, 0.749, 0.0839], ["Ge", 0.5014, 0.0001, 0.0834], ["Ge", 0.7515, 0.2496, 0.084], ["Ge", 0.4985, 0.501, 0.0812], ["Ge", 0.7412, 0.7556, 0.0855], ["Ge", 0.1349, 0.387, 0.0411], ["Ge", 0.3794, 0.1389, 0.0446], ["Ge", 0.1257, 0.8699, 0.0425], ["Ge", 0.3756, 0.6338, 0.0368], ["Ge", 0.6199, 0.3599, 0.0379], ["Ge", 0.888, 0.1279, 0.0449], ["Ge", 0.6224, 0.8764, 0.0381], ["Ge", 0.8717, 0.6256, 0.0479], ["Ge", 0.0292, 0.2433, 0.0021], ["Ge", 0.2398, 0.0237, 0.0088], ["Ge", 0.9813, 0.7532, 0.0043], ["Ge", 0.264, 0.4982, 0.9933], ["Ge", 0.4645, 0.2692, 0.9929], ["Ge", 0.7857, 0.9816, 0.007], ["Ge", 0.5196, 0.7356, 0.9926], ["Ge", 0.7241, 0.5234, 0.0097], ["O", 0.4442, 0.3293, 0.64], ["O", 0.4458, 0.2989, 0.7986], ["O", 0.6258, 0.4151, 0.7682], ["Si", 0.6816, 0.0438, 0.6258], ["O", 0.5647, 0.823, 0.5382], ["Si", 0.8832, 0.3993, 0.6293], ["O", 0.0006, 0.8826, 0.8496], ["O", 0.3285, 0.3242, 0.4468], ["O", 0.8848, 0.9393, 0.9182], ["Si", 0.6267, 0.89, 0.8386], ["Si", 0.7416, 0.6126, 0.6668], ["O", 0.7935, 0.5538, 0.7839], ["O", 0.3698, 0.3882, 0.9862], ["Si", 0.4552, 0.0663, 0.7277], ["O", 0.1494, 0.614, 0.6132], ["Si", 0.7271, 0.0395, 0.7165], ["O", 0.1958, 0.1, 0.8973], ["N", 0.1303, 0.1535, 0.4505], ["O", 0.6882, 0.2388, 0.5359], ["O", 0.7676, 0.7638, 0.5707], ["O", 0.3631, 0.9076, 0.5172], ["O", 0.7568, 0.0718, 0.9653], ["O", 0.6997, 0.572, 0.7111], ["O", 0.021, 0.5637, 0.758], ["O", 0.9942, 0.7132, 0.5652], ["O", 0.5087, 0.4991, 0.8315], ["O", 0.0056, 0.3505, 0.4753], ["O", 0.0972, 0.2956, 0.8877], ["O", 0.2196, 0.7452, 0.551], ["Si", 0.4665, 0.2916, 0.9004], ["Si", 0.2708, 0.0235, 0.8639], ["O", 0.7785, 0.952, 0.7502], ["O", 0.9991, 0.5021, 0.8983], ["Si", 0.5039, 0.9248, 0.5114], ["N", 0.8333, 0.3847, 0.728], ["Si", 0.3759, 0.6185, 0.7359], ["Si", 0.5219, 0.233, 0.6644], ["O", 0.9653, 0.963, 0.4662], ["O", 0.4155, 0.736, 0.7613], ["O", 0.3759, 0.0988, 0.8449], ["O", 0.5141, 0.828, 0.8628], ["N", 0.4403, 0.6815, 0.6925], ["Si", 0.6586, 0.1401, 0.8523], ["O", 0.8314, 0.5202, 0.6456], ["O", 0.9101, 0.8782, 0.618], ["Si", 0.7804, 0.2844, 0.6989], ["O", 0.1395, 0.1288, 0.9778], ["O", 0.1183, 0.9314, 0.94], ["O", 0.3271, 0.9659, 0.9696], ["N", 0.8746, 0.7583, 0.762], ["O", 0.3318, 0.3207, 0.8845], ["O", 0.7397, 0.8578, 0.8662], ["Si", 0.2384, 0.8388, 0.5145], ["O", 0.5962, 0.073, 0.7312], ["Si", 0.4858, 0.7981, 0.7236], ["Si", 0.104, 0.6186, 0.7237], ["O", 0.9991, 0.3384, 0.9611], ["Si", 0.2266, 0.4155, 0.5401], ["Si", 0.7315, 0.8211, 0.7613], ["O", 0.0015, 0.1356, 0.5167], ["O", 0.7453, 0.7738, 0.9388], ["O", 0.6353, 0.2909, 0.6859], ["N", 0.6078, 0.6296, 0.8953], ["Si", 0.6936, 0.6417, 0.9362], ["O", 0.4304, 0.9286, 0.7155], ["O", 0.6404, 0.9457, 0.5951], ["O", 0.1345, 0.5258, 0.5428], ["O", 0.8061, 0.1542, 0.7161], ["Si", 0.2102, 0.3259, 0.8586], ["O", 0.654, 0.1829, 0.4614], ["Si", 0.4118, 0.3719, 0.4821], ["Si", 0.092, 0.9, 0.8118], ["O", 0.8052, 0.7401, 0.6688], ["O", 0.3527, 0.9007, 0.4214], ["O", 0.0112, 0.6511, 0.9646], ["O", 0.7802, 0.1225, 0.599], ["O", 0.1389, 0.9409, 0.5184], ["O", 0.8557, 0.3162, 0.8976], ["Si", 0.0219, 0.485, 0.85], ["O", 0.9186, 0.9254, 0.5423], ["O", 0.145, 0.6813, 0.8851], ["Si", 0.7661, 0.2381, 0.5741], ["O", 0.4222, 0.5003, 0.7571], ["O", 0.9429, 0.9058, 0.6963], ["O", 0.7197, 0.4547, 0.8596], ["Si", 0.2492, 0.649, 0.9155], ["N", 0.6261, 0.6119, 0.6341], ["Si", 0.116, 0.5057, 0.643], ["Si", 0.8486, 0.8739, 0.6619], ["O", 0.5511, 0.223, 0.8704], ["N", 0.5707, 0.7325, 0.6181], ["O", 0.5175, 0.4495, 0.4644], ["Si", 0.3439, 0.4197, 0.6251], ["Si", 0.8088, 0.3471, 0.8525], ["O", 0.0381, 0.9393, 0.7693], ["Si", 0.0984, 0.0703, 0.9314], ["Si", 0.6345, 0.81, 0.5803], ["Si", 0.4945, 0.7307, 0.8966], ["O", 0.254, 0.7527, 0.9496], ["O", 0.747, 0.2387, 0.8306], ["O", 0.2398, 0.5895, 0.7297], ["O", 0.5287, 0.4188, 0.9064], ["Si", 0.8316, 0.0678, 0.9235], ["O", 0.0602, 0.5621, 0.6823], ["O", 0.5466, 0.9126, 0.4657], ["N", 0.6144, 0.028, 0.8264], ["O", 0.2309, 0.428, 0.6546], ["O", 0.4936, 0.7864, 0.9427], ["O", 0.8969, 0.8793, 0.9938], ["O", 0.5502, 0.0574, 0.5226], ["Si", 0.3608, 0.1863, 0.8057], ["O", 0.3732, 0.6548, 0.892], ["O", 0.8139, 0.3826, 0.4351], ["N", 0.9679, 0.1366, 0.9253], ["O", 0.2243, 0.7622, 0.4736], ["O", 0.0217, 0.4188, 0.6214], ["O", 0.4286, 0.1619, 0.6924], ["N", 0.6239, 0.6143, 0.9809], ["Si", 0.5892, 0.1833, 0.5046], ["O", 0.2904, 0.3846, 0.582], ["Si", 0.2569, 0.8882, 0.9365], ["Si", 0.0769, 0.2358, 0.4912], ["O", 0.9304, 0.3923, 0.8311], ["Si", 0.5007, 0.428, 0.789], ["O", 0.3968, 0.552, 0.6237], ["O", 0.17, 0.2937, 0.5227], ["O", 0.3052, 0.9095, 0.8916], ["Si", 0.0399, 0.7402, 0.8566], ["O", 0.3756, 0.105, 0.766], ["O", 0.4738, 0.2654, 0.5068], ["O", 0.2322, 0.53, 0.9422], ["O", 0.8491, 0.2864, 0.6552], ["O", 0.8101, 0.5546, 0.9403], ["O", 0.5768, 0.1381, 0.6324], ["O", 0.4683, 0.2196, 0.9432], ["O", 0.9784, 0.6136, 0.8291], ["O", 0.1921, 0.9907, 0.8257], ["N", 0.9248, 0.719, 0.8922], ["Si", 0.9816, 0.2845, 0.9158], ["Si", 0.1237, 0.6505, 0.5673], ["O", 0.6284, 0.8009, 0.7269], ["O", 0.2324, 0.2469, 0.8186], ["O", 0.6111, 0.6463, 0.4354], ["Si", 0.9817, 0.8452, 0.7379], ["Si", 0.8245, 0.824, 0.9011], ["Si", 0.9139, 0.6241, 0.7815], ["Si", 0.5895, 0.498, 0.8713], ["Si", 0.007, 0.9905, 0.5117], ["Si", 0.9396, 0.6076, 0.9246], ["O", 0.3318, 0.4543, 0.5104], ["O", 0.0879, 0.7588, 0.7243], ["O", 0.8271, 0.3582, 0.5846], ["O", 0.7391, 0.1081, 0.8916], ["Si", 0.4845, 0.6412, 0.646], ["O", 0.1599, 0.4545, 0.8427], ["O", 0.6565, 0.8014, 0.801], ["N", 0.7387, 0.9802, 0.6676], ["Si", 0.7387, 0.4759, 0.7464], ["Si", 0.8996, 0.8179, 0.574], ["O", 0.1286, 0.7618, 0.8146]]}, "definitions": "The barrier for holes is the channel's valence edge less the insulator's, and that for electrons is the insulator's conduction edge less the channel's. By our own rule, the glass's valence edge passes over one filled level for every 20 anions, which in oxides usually puts it 0.2 to 0.7 eV under the highest, and with nitrogen can put it further. Its conduction edge passes over up to as many empty levels that are spread over fewer than ten atoms.", "notes_on_the_results": {"why_null": "Most of this design's stacks have no gap, so charge can cross their interfaces and pin the line-up. The mean barriers are left null, as are those of each stack with no gap."}, "run_times": ["r²SCAN and HSE06 on the channel's crystal in our DFT code (8 atoms): 44 s on 16 vCPUs (Intel Xeon).", "melt, quench and vibrations of the glass with PET-MAD, 6 runs (119 atoms): 1,652 to 2,579 s each on 4 vCPUs (AMD EPYC).", "r²SCAN relaxation of the glass in our DFT code, 6 runs (119 atoms): 101 to 241 s each on 16 vCPUs (AMD EPYC, Intel Xeon).", "levels of the glass in our DFT code, once with HSE06 and twice with dielectric-dependent PBE0, 6 runs (119 atoms): 208 to 285 s each on 16 vCPUs (AMD EPYC).", "melt and quench of the insulator on the channel with PET-MAD, 10 runs (248 atoms): 564 to 1,825 s each on 16 vCPUs (AMD EPYC, Intel Xeon).", "r²SCAN relaxation of the stack in our DFT code, 10 runs (248 atoms): 279 to 970 s each on 16 vCPUs (AMD EPYC, Intel Xeon)."]}